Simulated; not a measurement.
{"film": "amorphous In–Zn oxide (In:Zn = 1:2)", "defect": "one added H", "method": "Plane-wave PAW DFT in VASP 6.6.1, with the potentials In_d, Ga_d_GW, Zn, O and H, at 450 eV, in a periodic amorphous cell of about 72 metal atoms, made self-consistent at the one k-point (¼, ¼, ¼). Each run begins with a rough one in PBEsol, which in a charged cell gives a BRMIX warning, as it starts from neutral atoms. Every run is a single point at a structure that r²SCAN relaxed in our DFT code, in a cell that a learned potential had quenched. A defect's structure is a minimum from a search about one site. It needn't be the lowest there, nor its charge the stable one. The cell has one defect for about 100 O, and a uniform background cancels any charge. Its O are matched to the perfect film's by the least movement, which also names any vacant site, and a distance from the defect is from the nearest of that site and its H. The O K edge is the absorption of X-rays by one O's 1s electron, in the dipole approximation, as the mean of three polarisations. The cell is made self-consistent, without spin, with a whole 1s electron or half of one taken from that O and from the cell, in the meta-GGA r²SCAN or LAK. With that density held, the empty levels are found at four special k-points. A line's energy is its level, plus the cost in total energy of the whole hole in the same functional, plus one constant for each method, which puts crystalline ZnO's highest peak at 537.6 eV, the median of seven published spectra, which span 1.1 eV. Lines are Gaussians, 1 eV wide at half height, and there are no vibrations or excitations of a second electron. Everything is for 528 to 548 eV. The edge is where the cross-section first reaches 0.25 Mb, the mean energy is weighted by it, and a peak is a maximum that stands out by 3% of the highest. An initial-state shift is the depth of r²SCAN's 1s level with no hole, less the mean in the perfect cell. For that, the levels of the half of the atoms that lie furthest from the defect are aligned with the perfect cell's. The O is the hydroxyl's, or at a vacancy the one within 4 Å whose level the vacancy changes most, up or down. It's compared with the O at the same site of the perfect film. A film's spectrum would be the mean over all its O. The initial-state shifts aren't corrected for the charged defect's periodic images or background. In, Ga and Zn count as bonded to O within 2.65, 2.35 and 2.5 Å, and to H within 2.45, 2.2 and 2.25, and H to O within 1.3.", "film's_making": "The film is modelled by 7 cubic, periodic and stoichiometric cells of 156 atoms, with no surface and no hydrogen of their own. A learned potential cooled each from a melt, at 10 K/ps from 1,900 to 700 K, at no pressure. 1 more of this film's cells was dropped for beginning to crystallise. r²SCAN relaxed the cells to zero pressure, though a cube keeps a shear stress of about 1 GPa, and aged them: it put a vacancy (neutral, and +2) or a proton at each O, or a hydride beside each metal atom, relaxed, undid that and relaxed again, and kept any form that was over 0.04 eV lower with no O–O or metal–metal bond. A wider search can still find lower ones. A sputtered or ALD film isn't made so, and its structure may differ.", "known_errors": "At three sites in r²SCAN with a whole hole, a 3×3×3 mesh in place of the four k-points changed the cross-section by 1% on average, and moved the edge and peaks by at most 0.1 eV, though a faint peak can come or go. No larger cell was tried, and no second code has repeated a spectrum.", "lab_check": "Six measured peaks of crystalline β-Ga₂O₃, In₂O₃ and Mg(OH)₂ were compared with our nearest ones. On the scale that we had fixed beforehand, from the highest peaks of ZnO and MgO, r²SCAN's with a whole hole were 1.0 eV off on average, or 30% of the peaks' spacing, which misses our bar of 15%. That matched different peaks of MgO, so after seeing the spectra we set the scale here on ZnO alone. On it the miss is 0.5 eV (15%) with a whole hole in either functional, which is no fresh test. Half a hole does as well on the oxides, but gives no separate first peak in the hydroxide. The heights weren't checked, and we found no measured spectrum of a film like these or of a defect.", "series": "O K edges: added H atoms in amorphous In–Zn oxide (In:Zn = 1:2)", "cell": {"name": "cell 2, site 138", "atoms_with_no_defect": "In24 Zn48 O84", "side_Å": 12.53, "film's_density_g/cm³": 6.17}, "charge": "+1", "hydrogen_is": "a hydroxyl", "atoms_within_4_Å_of_the_defect_or_described_below,_by_their_numbers_in_this_cell,_xyz_in_Å": "H 156: 0.00 0.00 0.00; O 106: -0.58 -0.13 0.84; O 92: 0.81 0.41 -1.18; Zn 68: -0.63 1.78 1.54; Zn 46: 1.05 -1.60 -1.75; Zn 43: 0.26 -0.70 2.50; Zn 48: -2.29 -1.14 0.69; Zn 61: -0.70 1.00 -2.42; O 153: 1.22 2.29 1.21; O 119: 2.23 -2.01 -0.14; In 18: 3.05 -0.07 -0.50; O 138: -2.29 1.47 -1.52; In 15: 1.40 2.62 -0.99; O 101: -0.20 -3.08 -1.44; O 133: -2.91 -1.52 -1.14; O 143: -0.87 0.76 3.40; Zn 45: -1.59 -2.18 -2.45; O 140: 2.14 -1.29 2.67; O 91: -0.93 -0.64 -3.51; O 129: -3.52 0.16 1.48; O 79: -2.10 -2.97 1.40; Zn 41: 2.74 1.57 2.30; O 127: -0.42 3.77 -1.00", "about_this_form": ["This form is a minimum in r²SCAN, but not in HSE06. Relaxing it in HSE06 in our DFT code led to another structure, with a move of 0.6 Å. All values here, HSE06's included, are at r²SCAN's structure."], "O": "atom 106", "is": "a hydroxyl's O", "neighbours_(and_how_many_O_each_metal_has)": "Zn at 1.95 Å (4 O), Zn at 1.99 Å (4 O), Zn at 2.04 Å (4 O); H at 1.030 Å", "from_the_defect_Å": 1.03, "in_the_perfect_film": "Zn at 1.92 Å (4 O), Zn at 1.95 Å (4 O), Zn at 1.96 Å (4 O), Zn at 2.01 Å (4 O)", "moved_from_there_Å": 0.32, "initial-state_shift_in_r²SCAN_eV": 0.76, "of_which_the_change_from_the_perfect_film_eV": 0.47, "absorption_in_the_perfect_film": {"cross-section_in_Mb_at_every_0.5_eV_from_528_eV": {"r²SCAN, whole hole": "0.00 0.00 0.00 0.00 0.00 0.00 0.02 0.07 0.18 0.35 0.53 0.73 0.97 1.12 1.10 0.98 0.79 0.72 0.77 0.83 0.78 0.71 0.65 0.53 0.45 0.43 0.44 0.47 0.50 0.50 0.48 0.46 0.43 0.40 0.37 0.35 0.37 0.40 0.38 0.35 0.34", "r²SCAN, half a hole": "0.00 0.00 0.00 0.00 0.01 0.02 0.06 0.14 0.23 0.33 0.45 0.64 0.88 1.09 1.19 1.07 0.87 0.85 0.96 0.98 0.94 0.95 0.85 0.68 0.57 0.53 0.55 0.61 0.62 0.59 0.58 0.56 0.52 0.47 0.43 0.44 0.48 0.46 0.41 0.38 0.38", "LAK, whole hole": "0.00 0.00 0.00 0.00 0.00 0.01 0.02 0.08 0.21 0.39 0.58 0.79 1.00 1.07 1.01 0.91 0.75 0.70 0.76 0.80 0.74 0.68 0.62 0.50 0.43 0.41 0.41 0.44 0.47 0.48 0.46 0.45 0.42 0.38 0.35 0.34 0.36 0.39 0.37 0.35 0.33"}, "peaks_in_eV_(and_Mb)": {"r²SCAN, whole hole": "534.6 (1.13), 537.5 (0.83), 542.2 (0.51), 546.5 (0.40)", "r²SCAN, half a hole": "535.0 (1.19), 537.3 (0.99), 541.8 (0.63), 546.1 (0.48)", "LAK, whole hole": "534.4 (1.08), 537.4 (0.80), 542.3 (0.48), 546.5 (0.39)"}, "edge_eV": {"r²SCAN, whole hole": 532.22, "r²SCAN, half a hole": 532.09, "LAK, whole hole": 532.12}, "mean_energy_eV": {"r²SCAN, whole hole": 538.76, "r²SCAN, half a hole": 538.99, "LAK, whole hole": 538.68}}, "absorption_with_the_defect": {"cross-section_in_Mb_at_every_0.5_eV_from_528_eV": {"r²SCAN, whole hole": "0.00 0.00 0.00 0.00 0.00 0.00 0.00 0.00 0.02 0.06 0.14 0.26 0.40 0.57 0.77 0.92 0.89 0.77 0.64 0.64 0.74 0.78 0.84 1.05 1.32 1.36 1.11 0.81 0.60 0.54 0.57 0.57 0.51 0.47 0.43 0.41 0.38 0.34 0.35 0.37 0.36", "r²SCAN, half a hole": "0.00 0.00 0.00 0.00 0.00 0.00 0.00 0.02 0.05 0.10 0.16 0.23 0.34 0.49 0.69 0.89 0.93 0.83 0.72 0.70 0.73 0.68 0.65 0.72 0.85 0.98 1.15 1.26 1.16 1.04 0.97 0.87 0.78 0.69 0.62 0.56 0.47 0.46 0.49 0.46 0.42", "LAK, whole hole": "0.00 0.00 0.00 0.00 0.00 0.00 0.00 0.00 0.02 0.06 0.14 0.27 0.41 0.59 0.79 0.91 0.86 0.77 0.65 0.63 0.73 0.78 0.84 1.05 1.29 1.30 1.06 0.78 0.58 0.51 0.54 0.55 0.51 0.46 0.43 0.40 0.38 0.34 0.35 0.37 0.37"}, "peaks_in_eV_(and_Mb)": {"r²SCAN, whole hole": "535.6 (0.93), 540.3 (1.38), 543.2 (0.58)", "r²SCAN, half a hole": "535.8 (0.94), 541.5 (1.26)", "LAK, whole hole": "535.6 (0.91), 540.2 (1.34), 543.3 (0.56)"}, "edge_eV": {"r²SCAN, whole hole": 533.47, "r²SCAN, half a hole": 533.58, "LAK, whole hole": 533.44}, "mean_energy_eV": {"r²SCAN, whole hole": 539.93, "r²SCAN, half a hole": 540.5, "LAK, whole hole": 539.9}}, "change_from_the_perfect_film_eV": {"edge": {"r²SCAN, whole hole": 1.25, "r²SCAN, half a hole": 1.5, "LAK, whole hole": 1.32}, "mean energy": {"r²SCAN, whole hole": 1.17, "r²SCAN, half a hole": 1.52, "LAK, whole hole": 1.22}}, "run_times": ["r²SCAN ground state, with core levels and field gradients, in VASP, 2 runs (156 to 157 atoms): 508 to 714 s each on 16 vCPUs (AMD EPYC).", "r²SCAN single point with a core hole, and its absorption at that density, in VASP, 2 runs (156 to 157 atoms): 1,682 to 2,352 s each on 16 vCPUs (AMD EPYC).", "r²SCAN single point with half a core hole, and its absorption at that density, in VASP, 2 runs (156 to 157 atoms): 1,554 to 1,757 s each on 16 vCPUs (AMD EPYC).", "LAK single point with a core hole, and its absorption at that density, in VASP, 2 runs (156 to 157 atoms): 1,155 to 1,991 s each on 16 vCPUs (AMD EPYC, Intel Xeon).", "LAK ground state, with core levels and field gradients, in VASP, 2 runs (156 to 157 atoms): 753 to 929 s each on 16 vCPUs (AMD EPYC, Intel Xeon)."]}